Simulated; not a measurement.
{"formula": "Ta2WRu", "space_group": "Fm-3m", "property": "Mössbauer parameters", "of": {"nucleus": "99Ru"}, "method": {"name": "r²SCAN", "program": "dft", "known_error": "In our tests its isomer shifts missed 11 measured ones by 0.06 mm/s on average, of a range of 1.9."}, "notes": ["The parameters are for atoms at rest. Velocities are for the γ ray of 89.4 keV.", "The isomer shift is against Ru metal, from the density at the nucleus by a straight line that is fitted to the measured shifts of 11 sites. Four of those are complex ions, which we calculated in salts of our own choice.", "The values leave out spin–orbit coupling."], "values": {"sites": {"Ru": {"isomer_shift_mm_per_s": 0.0, "quadrupole_coupling_mm_per_s": 0}}}, "structure": {"cell": {"a": 6.378}, "sites": [["Ta", "8c", 0.25, 0.25, 0.25], ["W", "4a", 0, 0, 0], ["Ru", "4b", 0.5, 0.5, 0.5]], "relaxed_in": "r²SCAN", "starting_structure": "a calculated one from the Materials Project"}, "ground_state": {"method": "r²SCAN", "program": "dft", "energy_above_hull_meV_per_atom": 0, "magnetic_order": "none"}, "notes_on_the_results": {"notes": ["By Löwdin's projections, Ru's d orbitals hold 7.25 electrons. These counts move charge from anions to cations, so they compare only between sites with like neighbours, and to about 0.03 electron."]}, "run_times": {"this_property": ["r²SCAN single point with electric field gradients, 2 runs (4 atoms): 15 s (18×18×18 k-mesh) and 28 s (25×25×25 k-mesh) on 4 vCPUs (Intel Xeon).", "r²SCAN single point (4 atoms, 15×15×15 k-mesh): 9 s on 4 vCPUs (AMD EPYC).", "Together these used 3.5 vCPU-minutes."]}}